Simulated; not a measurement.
{"formula": "La3CuZn2", "space_group": "Cmmm", "property": "magnetic ground state among collinear orders", "method": {"name": "r²SCAN", "program": "dft", "known_error": "On metals with no moment on V to Ni or in an f shell in our tests, it told rightly whether a magnet has a net moment or is an antiferromagnet in 4 of 7, gave moments to 7 of 18 that have no magnetic order, and made weak magnets' moments several times too large. Its competing phases and elements may have used any of our builds. Put on one zero, their energies agreed within 0.13 meV per atom in nine of ten, but about one magnetic run in fifty ended in another state."}, "values": {"magnetic_order": "none", "kind_of_order_is_decided_in_this_method": true, "net_moment_μB_per_formula_unit": 0.0}, "structure": {"cell": {"a": 5.262, "b": 15.736, "c": 3.716}, "sites": [["La", "2a", 0, 0, 0], ["La", "4i", 0, 0.3402, 0], ["Cu", "2c", 0.5, 0, 0.5], ["Zn", "4j", 0, 0.1756, 0.5]], "relaxed_in": "r²SCAN", "starting_structure": "a calculated one from the Alexandria database"}, "ground_state": {"method": "r²SCAN", "program": "dft", "energy_above_hull_meV_per_atom": 19}, "notes_on_the_results": {"notes": ["No lower state came from starting with parallel or opposed spins. The relaxation ended with a net 0.14 μB in its cell of 6 atoms, which counts as only a trace, so the final run had no spin."]}}